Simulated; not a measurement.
{"formula": "Cs3Ge2Cl9", "space_group": "P3m1", "property": "refractive index and optical absorption", "method": {"name": "r²SCAN+rVV10 by independent particles, moved to HSE06's gap, without excitons, local fields, phonons or spin–orbit coupling", "program": "dft", "known_error": "In our tests on 54 crystals with direct gaps over 1.2 eV, it missed the refractive index measured below the gap by 3% on average, while Abbe numbers were about a quarter too high, and absorption near the edge was often only half the measured."}, "notes": ["The onsets share the error of HSE06's gap. In our tests on 31 oxides and halides of Zn, Cd, Ga, In, Ge, Sn or Sb, HSE06's gap was nearly always narrower than the measured one, by 0.55 eV on average.", "The remaining notes are on the crystal's structure and ground state.", "The gap of a halide in r²SCAN+rVV10 is typically 25 to 35% too narrow, by our tests."], "values": {"refractive_index_at_long_wavelengths": 1.9, "electronic_permittivity": 3.6, "refractive_index_at_589_nm": 2.09, "refractive_index_at_589_nm_by_polarisation": {"across c": 2.1, "along c": 2.06}, "birefringence_at_long_wavelengths": 0.008, "birefringence_at_589_nm": 0.044, "abbe_number": null, "onset_of_direct_absorption_at_1_per_μm_eV": 2.5, "onset_above_band_gap_eV": 0.18, "onset_of_direct_absorption_at_10_per_μm_eV": 2.5, "direct_absorption_at_589_nm_per_μm": 0, "efficiency_of_an_ideal_solar_cell_0.5_μm_thick_by_direct_absorption_percent": 10.4}, "structure": {"cell": {"a": 7.257, "c": 9.015}, "sites": [["Cs", "1a", 0, 0, 0], ["Cs", "1b", "1/3", "2/3", 0.3307], ["Cs", "1c", "2/3", "1/3", 0.6604], ["Ge", "1a", 0, 0, 0.4647], ["Ge", "1b", "1/3", "2/3", 0.8434], ["Cl", "3d", 0.1829, 0.8171, 0.6903], ["Cl", "3d", 0.4847, 0.5153, 0.9867], ["Cl", "3d", 0.8406, 0.1594, 0.3308]], "relaxed_in": "r²SCAN+rVV10", "starting_structure": "a guess, made by putting other elements into another crystal's structure, and relaxing or resizing it with learned potentials"}, "ground_state": {"method": "r²SCAN+rVV10", "program": "dft", "energy_above_hull_meV_per_atom": 0, "magnetic_order": "none"}, "notes_on_the_results": {"notes": ["Every transition is moved up by 0.59 eV, which makes the least direct gap 2.50 eV, as in HSE06. The band gap in HSE06 is 2.32 eV, and without phonons nothing is absorbed between the two.", "The transition across r²SCAN+rVV10's least direct gap, at K, is weak: its Kane energy 2|p|²/m is 0.85 eV, as a mean over polarisations (1.3 across c and 0.00 along c). The first transition at that point whose mean Kane energy is 1 eV or more lies 2.70 eV higher. But absorption is strong just above that gap, so the transition across the least direct gap doesn't describe the edge.", "Up to 9 eV, the mean ε₂, smoothed by 0.1 eV, has peaks of 3.7 at 2.6 eV, 1.0 at 4.4 eV, 2.5 at 5.9 eV and 4.7 at 7.4 eV.", "The mean index rises by 0.8217 from 656 to 486 nm, for an Abbe number of 1.3, which doesn't count, since the crystal absorbs at or near those wavelengths.", "Sunlight (AM1.5G) offers 8.6 mA/cm² above the band gap of 2.32 eV, of which a film 500 nm thick on a mirror, with no reflection at its front, absorbs 5.6 by direct transitions. With only the radiative loss of a perfect absorber with that gap, a film's efficiency would be 10.4%."]}, "run_times": {"this_property": ["HSE06 single point with band energies (14 atoms, 36 k-points, bands at 3 k-points): 74 s on 16 vCPUs (Intel Xeon).", "r²SCAN+rVV10 single point with independent-particle optics (14 atoms, 48 k-points, 132 bands, k·p interpolation between the k-points): 31 s on 4 vCPUs (AMD EPYC).", "r²SCAN+rVV10 single point with independent-particle optics (14 atoms, 48 k-points, 1 k-point for the optics, 27 empty bands): 25 s on 4 vCPUs (AMD EPYC).", "Together these used 23 vCPU-minutes."]}}